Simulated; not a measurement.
{"formula": "AuSn2", "space_group": "Pbca", "property": "dilute substitutional solute", "of": {"solute": "Mn"}, "method": {"name": "r²SCAN supercell, relaxed in a fixed cell and corrected for its strain", "program": "dft", "known_error": "In pure non-magnetic metals, plain r²SCAN missed 22 measured heats of solution by 0.13 eV on average and up to 0.5, 32 changes of volume by 0.6 Å³ and up to 3.8, with transition metals' the worst, and 18 bindings with a vacancy by 0.07 eV and up to 0.2, and all three heats at saturation were 0.3 to 0.7 eV too high; no compound was checked."}, "notes": ["One atom of Mn took the place of one of Au or Sn in a supercell of 48 atoms that repeats every 9.9 Å, and the atoms were relaxed in the fixed cell. Each of three unlike sites was calculated.", "An element's sites are numbered in the order in which the structure lists them.", "The values leave out spin–orbit coupling.", "The remaining notes are on the crystal's structure and ground state.", "r²SCAN puts grey tin, the reference for Sn, about 0.1 eV per atom too far below white tin, the metal (against the real difference in Mehl et al., arXiv:2010.07168). So a metal's formation energy can be about 0.1 eV too high for each Sn atom, as our fit to measured intermetallics also finds, with a wide scatter. That changes its energy above the hull only where elemental Sn is a competing phase."], "structure": {"cell": {"a": 6.95, "b": 7.069, "c": 12.042}, "sites": [["Au", "8c", 0.0105, 0.1179, 0.1188], ["Sn", "8c", 0.1283, 0.0179, 0.6732], ["Sn", "8c", 0.1452, 0.259, 0.412]], "relaxed_in": "r²SCAN", "starting_structure": "a measured one from the Crystallography Open Database"}, "values": {"replaces": "Au", "heat_of_solution_from_its_element_eV": 0.43, "chemical_potential_of_the_replaced_atom_for_that_heat_from_its_element_eV": -0.29, "heat_of_solution_at_saturation_eV": 0.92, "change_of_volume_Å3_per_solute_atom": -3.9, "solute_moment_μB": 3.5}, "ground_state": {"method": "r²SCAN", "program": "dft", "energy_above_hull_meV_per_atom": 8, "magnetic_order": "none"}, "notes_on_the_results": {"notes": ["Its heat of solution on Au is 0.43 eV, counted from antiferromagnetic δ-Mn (space group Im-3m, lower in r²SCAN than its usual form). That is for the growth of the host that favours the solute most, with a chemical potential, counted from the element at 0 K, of −0.29 eV for Au, in equilibrium with elemental Sn and solid Au₂Sn₃ from our own calculations. The heat would be 0.54 eV on Sn2 and 0.60 eV on Sn1, in the growth that favours each. At saturation the heat on Au is 0.92 eV, with chemical potentials, counted from the elements at 0 K, of −0.48 eV for Mn and −0.29 eV for Au, in equilibrium with elemental Sn, solid Au₂Sn₃ from our own calculations and solid MnAuSn from the Materials Project. That heat depends on how stable solid Au₂Sn₃ really is, for which only a predicted structure was used. The higher the heat at saturation, the less dissolves.", "With the Mn on Au, relaxing moves the nearest atoms: 6 Sn by 0.05 Å inwards on average. The Mn stays on the site, and as nearest neighbours has 6 Sn at 2.71 to 2.80 Å. By the cell's stress and the host's bulk modulus, each atom of Mn would shrink the crystal by 3.9 Å³, or 16% of a mean atom's volume. The Mn has a moment of 3.53 μB. A real solute's may fluctuate or be screened, which this calculation can't show, and its size and heat depend on it. The cell has a net moment of 3.11 μB, along the solute's.", "On Sn2 the Mn would change the volume by −5.7 Å³, has a moment of 4.32 μB, and has 3 Au at 2.69 to 2.73 Å and 2 Sn at 2.86 to 3.21 Å. On Sn1 it would change the volume by −5.3 Å³, has a moment of 4.30 μB, and has 3 Au at 2.71 to 2.78 Å and 2 Sn at 2.83 to 3.13 Å.", "No site between the atoms was calculated. Each cell was relaxed again after the Mn had been pushed 0.3 Å off its place, so that no symmetry could hold it. That gained no more than 0.02 eV. A lower form may still have been missed. Zero-point motion and the entropy of vibrations are left out."]}, "run_times": {"this_property": ["Choice of a supercell: 2 s on 16 vCPUs (AMD EPYC).", "r²SCAN single point, 12 runs: from 42 s (24 atoms, 288 k-points) to 23 min (48 atoms, 144 k-points, spin-polarised) on 16 vCPUs, summing to 64 min.", "r²SCAN relaxation in a fixed cell, 12 runs (48 atoms, 16 k-points): from 48 s (5 steps) to 8.4 min (spin-polarised, 7 steps) on 16 vCPUs, summing to 37 min.", "Together these used 27 vCPU-hours.", "Its runs, timed or not, include those on the perfect crystal, but not any shared ones behind its elements' energies and its competing phases."]}}